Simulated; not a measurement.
{"formula": "Sc2Se2S", "space_group": "Immm", "property": "lattice thermal conductivity", "of": {"temperature_K": 600}, "method": {"name": "the phonons' Boltzmann equation with three-phonon, four-phonon and isotope scattering, and wave-like tunnelling between branches, on forces from r²SCAN", "program": "The DFT code, phono3py 4.13 and FourPhonon 1.3, with our own scripts for the force constants", "known_error": "In our test of r²SCAN near 300 K on 44 crystals that are bonded in three dimensions, it lay typically 13% above single crystals' measured values and 50% above polycrystals', and one in ten was off by a factor of 2."}, "notes": ["Se and S are ordered here on sites with like surroundings, over which a real sample may mix them at random. The conductivity is the ordered model's. Scattering by disorder is left out, so the disordered alloy's may be several times lower, above all where it mixes unlike masses.", "The conductivity is a mean over directions, for the perfect lattice as it is at 0 K, whether or not that survives to this temperature.", "The force constants were fitted to the forces in 138 randomly displaced supercells, with Born charges found by perturbation theory with r²SCAN.", "The strongest bonds set the cubic forces' share, which says little of a loosely held atom.", "The carriers' medians are weighted by the heat that each mode carries, and that of the free path needn't be the product of the other two. These medians follow whichever modes still carry the heat, so more scattering can raise them.", "The carriers' speed along a direction is only its part that way, and the figures that name no direction are of the mean.", "Branches are counted from the lowest at each wavevector.", "The phonons' mesh has 2,470 wavevectors, and a listed mode's share of the heat is that of all its equivalent wavevectors together. The modes nearest Γ also stand for the longer waves that the mesh misses, so their shares, and those of the lowest frequencies, depend on the mesh.", "Tunnelling between branches is in the conductivity, and is left out of the shares of the heat and of the medians.", "The grains' walls are taken to scatter every phonon. The values by axis within one grain have the bulk crystal's tunnelling.", "Wavevectors q are in the reciprocal axes of the conventional cell."], "values": {"conductivity_W_per_m_K": 4.3, "conductivity_by_axis_W_per_m_K": {"a": 5.6, "b": 4.7, "c": 2.5}, "isotopically_pure_conductivity_W_per_m_K": 4.3, "conductivity_in_100_nm_grains_W_per_m_K": 3.1, "conductivity_by_axis_within_one_100_nm_grain_W_per_m_K": {"a": 4.0, "b": 3.7, "c": 1.6}, "frequency_below_which_heat_is_carried_in_100_nm_grains_cm-1": {"50%": 84, "90%": 191}, "percent_of_heat_by_the_lowest_three_branches_in_100_nm_grains": 65, "lattice_thermal_diffusivity_mm2_per_s": 2.4, "isochoric_heat_capacity_MJ_per_m3_K": 1.75, "heat_carriers": {"median_free_path_nm": 16, "median_speed_km_per_s": 2.8, "median_lifetime_ps": 5.4, "percent_of_heat_capacity_that_carries_half_the_heat": 2.1}, "heat_carriers_along_the_best_direction": {"median_speed_km_per_s": 2.2, "median_lifetime_ps": 5.8, "percent_of_heat_capacity_that_carries_half_the_heat": 1.3}, "heat_carriers_along_the_worst_direction": {"median_speed_km_per_s": 2.0, "median_lifetime_ps": 14, "percent_of_heat_capacity_that_carries_half_the_heat": 0.24}, "frequency_below_which_heat_is_carried_cm-1": {"50%": 64, "90%": 167}, "percent_of_heat_by_frequency_cm-1": {"0 to 25": 15, "25 to 50": 24, "50 to 75": 19, "75 to 100": 13, "100 to 125": 8, "125 to 150": 7, "150 to 175": 5, "175 to 200": 2, "200 to 225": 1, "225 to 250": 2, "over 250": 3}, "percent_of_heat_by_branch": {"1": 32, "2": 24, "3": 18, "4": 3, "5": 3, "6": 5, "7 to 15": 14}, "modes_that_carry_the_most_heat": [{"branch": 1, "at": "q = (1/19, 0, 0)", "equivalent_wavevectors": 2, "frequency_cm-1": 14, "speed_km_per_s": 2.9, "lifetime_ps": 400, "percent_of_heat": 3.9}, {"branch": 2, "at": "q = (0, 1/13, 0)", "equivalent_wavevectors": 2, "frequency_cm-1": 14, "speed_km_per_s": 2.8, "lifetime_ps": 240, "percent_of_heat": 2.3}, {"branch": 1, "at": "q = (1/19, 0, 1/5)", "equivalent_wavevectors": 4, "frequency_cm-1": 19, "speed_km_per_s": 2.5, "lifetime_ps": 140, "percent_of_heat": 2.2}, {"branch": 3, "at": "q = (0, 0, 1/5)", "equivalent_wavevectors": 2, "frequency_cm-1": 25, "speed_km_per_s": 4.3, "lifetime_ps": 72, "percent_of_heat": 2.1}, {"branch": 2, "at": "q = (1/19, 0, 1/5)", "equivalent_wavevectors": 4, "frequency_cm-1": 24, "speed_km_per_s": 3.1, "lifetime_ps": 87, "percent_of_heat": 2.0}, {"branch": 1, "at": "q = (0, 0, 1/5)", "equivalent_wavevectors": 2, "frequency_cm-1": 14, "speed_km_per_s": 2.3, "lifetime_ps": 190, "percent_of_heat": 1.6}, {"branch": 3, "at": "q = (1/19, 0, 0)", "equivalent_wavevectors": 2, "frequency_cm-1": 28, "speed_km_per_s": 5.9, "lifetime_ps": 35, "percent_of_heat": 1.4}, {"branch": 1, "at": "q = (1/19, 1/13, 1/5)", "equivalent_wavevectors": 8, "frequency_cm-1": 26, "speed_km_per_s": 2.9, "lifetime_ps": 36, "percent_of_heat": 1.2}], "heat_capacity_weighted_anharmonic_linewidth_percent_of_frequency": 3.6, "cubic_forces_at_classical_thermal_displacements_percent_of_harmonic": 25, "four_phonon_percent_of_heat_carrying_phonons_scattering": 13, "tunnelling_percent_of_conductivity": 6}, "structure": {"cell": {"a": 3.731, "b": 5.397, "c": 11.519}, "sites": [["Sc", "4i", 0, 0, 0.1571], ["Se", "4j", 0.5, 0, 0.3235], ["S", "2b", 0, 0.5, 0.5]], "relaxed_in": "r²SCAN", "starting_structure": "a calculated one from the Alexandria database"}, "ground_state": {"method": "r²SCAN", "program": "dft", "energy_above_hull_meV_per_atom": 35, "magnetic_order": "none"}, "notes_on_the_results": {"notes": ["The conductivity would be 16% higher without four-phonon scattering, and 1% higher in the relaxation-time approximation.", "Our own correction for the longest sound waves, which phono3py's mesh samples poorly, gives 9% of the conductivity.", "Tunnelling isn't calculated again for the mean values without four-phonon scattering, with one isotope of each element and in grains, but is held at 0.26 W/(m K).", "By the fitted force constants, the lowest optical mode at Γ is 109 cm⁻¹, moving the atoms mostly along a, with 76% of its kinetic energy on Se and 24% on Sc; and the lowest mode of the waves that double the cell, at the zone-boundary point q = (0, 0, 1), is 46 cm⁻¹, moving the atoms mostly along b, with 61% of its kinetic energy on Se and 39% on Sc.", "A separate calculation of its harmonic spectrum, by frozen waves, found no imaginary mode at its own wavevectors.", "The remaining notes are on the crystal's structure and ground state.", "At its size, the gap in r²SCAN is typically 20 to 40% too narrow, by our tests, and can be under half the real one."]}, "run_times": {"this_property": ["Drawing of randomly displaced supercells: 1 s on 4 vCPUs (Intel Xeon).", "r²SCAN single point, 138 runs: from 12 s (20 atoms, 12 k-points) to 37 s (30 atoms, 12 k-points) on 4 vCPUs (AMD EPYC), summing to 53 min.", "r²SCAN single point, 4 runs (30 atoms, 3×3×3 k-mesh): 15 to 17 s each on 16 vCPUs (AMD EPYC), summing to 66 s.", "r²SCAN DFPT permittivity and Born charges with their ground state (5 atoms, 192 k-points, further k-points of its own for the field's response): 19 s on 16 vCPUs (AMD EPYC).", "phono3py and FourPhonon, phonon Boltzmann transport with three-phonon scattering and randomly sampled four-phonon processes, after a fit of force constants to given forces (5 atoms, 2,470 three-phonon q-points): 5.2 min on 16 vCPUs (AMD EPYC).", "Together these used 5.3 vCPU-hours."]}}